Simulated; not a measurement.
{"material": "amorphous HfSiO₄", "defect": "In in place of Si", "method": "These results are calculated by density functional theory, in the hybrid HSE06 unless a key names another functional. The film is modelled by 6 periodic cells, with no surface, which were chosen from 8 for a low energy, a wide gap and few dangling bonds. First the learned potential PET-MAD-S 1.6 quenched them from the melt at about 70 K/ps, with springs to keep hot anions from pairing. r²SCAN then aged each by keeping whichever of over 100 local disturbances lowered it, and r²SCAN+rVV10 relaxed it to zero stress. Plain r²SCAN then relaxed its atoms once more. Each site is a random Si atom of a cell. The film only relaxes about the defect, and isn't melted or annealed with it, so an impurity that was there during growth may be bonded otherwise. Our plane-wave PAW DFT code relaxed each charge at fixed volume and spin, first in r²SCAN (500 eV) from distorted starts and from the neighbouring charges' structures, and then in HSE06 (450 eV) from the best of those, at Γ. Spin–orbit coupling and zero-point motion are left out. Charged cells have Kumagai and Oba's correction, and vertical levels that of Gake et al., both in our own code, with the film's dielectric constants from perturbation theory in r²SCAN, at Γ in one to three of its cells.", "known_error": "In our tests, mostly on vacancies, H and main-group guests in oxides and nitrides, a site's thermodynamic level in HSE06 moved by 0.05 eV in VASP at the same structures (root mean square), by 0.2 in a cell four times as large, and by 0.2 with 60% more starts, which moved a mean of six sites by 0.1. Most hardly moved, and a few by 1 eV or more. Those starts moved HSE06's vertical levels by 0.4 eV, and formation energies in both HSE06 and r²SCAN by 0.2, apart from two sites in Si₃N₄. Where we compared them, HSE06's gaps of such cells lay from about 1.5 eV under measured ones (SiO₂ and AlN) to about 1 over (Nb₂O₅), so whether a level near an edge is in a real film's gap isn't settled.", "check_against_measurements": "In HSE06, eleven vertical levels in amorphous oxides were 0.9 eV from measured absorption, photoemission and detrapping energies (root mean square), which misses our bar of 0.6, though an absorption also has the attraction that these leave out. The error in a change was 1.2 eV, against 2.1 for predicting none. HSE06's thermodynamic levels in two silicate glasses failed against redox potentials in melts: under 80% of pairs were in order, and changes were worse than predicting none. A melt compensates each charge and these cells don't, and the errors follow the defect's charge, by about 1 eV for each unit.", "definitions": "A level is the Fermi level at which two relaxed charges are equal in energy, whatever barrier lies between them. A vertical level keeps the atoms of its first charge, and has no attraction between electron and hole. Each method's edges are its own highest filled and lowest empty levels of the same cell with nothing added. They can be tail states, and they and the film's own traps can lie on the miscoordinated atoms that a fast quench leaves. U is the level at which a charge gains an electron less that at which it loses one. It is given only at sites where every carrier is on or beside the defect, and the spin on the In changes in both steps with no bond between anions made or broken, so its mean needn't be the difference of the mean levels. A carrier counts as spread if under about half of it lies in a sphere of 15 atoms' volume. So small a cell can't hold a shallow, hydrogen-like state. A state with no unpaired electron is spin-restricted. Each method has its own state of each charge, which is the lowest that it found, except that one with a spread carrier has to be 0.7 eV lower to count, and one with a carrier trapped elsewhere 0.5 eV. Charges that weren't tried can be lower, as the film itself can trap further carriers. A bond is any contact within 0.45 Å of the covalent radii's sum that no third atom bridges at over 80°. Formation energies have the Fermi level at the method's own valence edge, and exchange atoms with tetragonal In and Si. They leave out what the glass itself gained, where undoing the defect shows a gain. If the In held all the change, its formal valence would be the charge plus 4. An atom's spin or share is that in its Voronoi cell.", "charges_tried": ["0", "−1", "−2", "−3"], "site": "1 of 6", "place_angstrom": [3.26, 3.67, 10.72], "bonds_of_the_Si_that_was_there_in_r2scan": "O at 1.58, O at 1.61, O at 1.62, O at 1.67 Å", "the_host_cells_atoms_by_number_of_bonds_in_r2scan": {"Hf": {"5": 2, "6": 12, "7": 2, "8": 2}, "O": {"2": 36, "3": 31, "4": 5}, "Si": {"4": 17, "5": 1}}, "structure_before_relaxing_made_from_the_r2scan_host": {"lattice_angstrom": [[11.572, 0.355, 0.356], [0.357, 11.033, -0.283], [0.352, -0.285, 11.253]], "positions_angstrom": {"Hf1": [3.25, 3.2, 6.67], "Hf2": [8.77, 5.44, 6.01], "Hf3": [0.59, 6.2, 6.61], "Hf4": [2.67, 8.62, 6.15], "Hf5": [2.84, 6.57, 9.41], "Hf6": [0.67, 9.71, -0.12], "Hf7": [3.5, 2.41, 3.36], "Hf8": [0.32, 1.63, 1.77], "Hf9": [6.57, 3.13, 6.55], "Hf10": [3.47, 0.75, 0.31], "Hf11": [0.49, 3.52, 4.79], "Hf12": [5.27, 6.72, 6.67], "Hf13": [10.59, 7.65, 10.1], "Hf14": [1.68, 0.74, 9.2], "Hf15": [11.48, 4.37, 10.07], "Hf16": [1.31, 0.48, 5.88], "Hf17": [6.05, 4.79, 9.26], "Hf18": [9.54, 1.51, 6.75], "O19": [0.95, 11.45, 3.17], "O20": [2.25, 2.2, 5.0], "O21": [1.36, 9.3, 1.7], "O22": [9.23, 7.22, 6.86], "O23": [10.44, 0.63, 1.52], "O24": [2.72, 4.37, 1.02], "O25": [3.57, 7.61, -0.39], "O26": [12.03, 2.6, 9.55], "O27": [6.79, 7.86, 6.3], "O28": [2.51, 6.87, 7.48], "O29": [1.27, 7.74, 10.05], "O30": [8.77, 8.81, 4.76], "O31": [7.35, 1.3, 6.93], "O32": [4.82, 6.25, 8.56], "O33": [0.79, 5.78, 1.98], "O34": [4.19, 7.6, 5.08], "O35": [7.98, 6.93, 1.69], "O36": [8.7, 7.55, 10.51], "O37": [-0.24, 2.93, 3.08], "O38": [8.14, 6.01, 4.29], "O39": [10.87, 5.4, 5.78], "O40": [4.35, 8.7, 7.47], "O41": [11.38, 2.32, 6.17], "O42": [5.96, 10.83, 7.88], "O43": [2.33, 1.64, 7.45], "O44": [4.88, 3.63, 7.69], "O45": [1.59, -0.82, 7.57], "O46": [10.54, 9.04, 8.75], "O47": [7.94, 2.31, 10.97], "O48": [0.63, 8.27, 6.69], "O49": [7.37, 4.51, 2.29], "O50": [1.61, 0.21, 11.35], "O51": [9.88, 5.38, 2.55], "O52": [4.13, 5.16, 5.46], "O53": [1.75, 9.58, 4.54], "O54": [8.53, -0.8, 2.84], "O55": [9.13, 0.39, 5.13], "O56": [3.86, 10.68, 9.33], "O57": [8.26, 9.83, 7.06], "O58": [7.31, 3.33, 8.68], "O59": [2.26, 4.65, 9.83], "O60": [8.8, 3.46, 6.42], "O61": [4.78, 4.02, 10.45], "O62": [3.35, 6.24, 2.9], "O63": [3.01, 2.12, 10.37], "O64": [1.59, 4.37, 6.51], "O65": [11.44, 6.11, 8.83], "O66": [4.05, 9.95, 0.64], "O67": [9.31, 1.62, 8.73], "O68": [11.15, 5.99, 11.46], "O69": [11.04, 9.53, 3.81], "O70": [12.18, 10.65, 9.55], "O71": [4.76, 1.98, 5.74], "O72": [7.08, 1.96, 2.25], "O73": [11.33, 11.1, 6.94], "O74": [7.05, 5.64, 10.69], "O75": [2.15, 4.15, 3.54], "O76": [9.59, 4.01, 9.84], "O77": [5.38, 1.24, 0.36], "O78": [3.33, -0.32, 5.83], "O79": [6.33, 10.63, 5.29], "O80": [10.3, 9.41, 0.4], "O81": [6.86, 3.3, 4.59], "O82": [6.02, 8.14, 0.68], "O83": [4.99, 3.48, 2.77], "O84": [5.7, 8.91, 9.7], "O85": [4.37, 0.65, 3.6], "O86": [2.46, 1.77, 1.84], "O87": [7.9, 0.17, 0.53], "O88": [1.85, 6.72, 5.0], "O89": [11.48, 3.96, 0.87], "O90": [6.81, 5.27, 6.91], "Si91": [6.59, 3.31, 3.01], "Si92": [7.07, 10.86, 6.71], "Si93": [2.26, 5.2, 2.3], "Si94": [9.12, -0.37, 1.41], "Si95": [0.91, 9.81, 3.16], "Si96": [11.12, 5.43, 1.56], "Si97": [4.96, 9.76, 8.54], "Si98": [8.31, 8.41, 6.26], "Si99": [9.52, 10.05, 4.04], "Si100": [4.74, 8.7, -0.11], "Si101": [7.26, 7.19, 0.26], "Si102": [11.75, 9.94, 8.05], "Si103": [6.94, 1.49, 0.7], "Si104": [8.58, 2.77, 9.56], "Si105": [3.35, 6.29, 4.53], "Si106": [4.61, 0.39, 5.17], "Si107": [8.31, 5.74, 2.7], "In108": [3.26, 3.67, 10.72]}}, "gap_in_hse06_ev": 5.88, "gap_in_r2scan_ev": 4.72, "levels": [{"charges": "0/−1", "above_valence_edge_in_hse06_ev": 0.59, "below_conduction_edge_in_hse06_ev": 5.29, "above_valence_edge_in_r2scan_ev": 0.36, "notes_on_hse06": ["Here the spin changes on the atoms beside the In, and hardly on the In itself."]}, {"charges": "−1/−2", "above_valence_edge_in_hse06_ev": 5.2, "below_conduction_edge_in_hse06_ev": 0.68, "above_valence_edge_in_r2scan_ev": 4.31}, {"charges": "−2/−3", "above_valence_edge_in_hse06_ev": 4.3, "below_conduction_edge_in_hse06_ev": 1.58, "above_valence_edge_in_r2scan_ev": 3.46}, {"charges": "−1/−3", "above_valence_edge_in_hse06_ev": 4.75, "below_conduction_edge_in_hse06_ev": 1.13, "above_valence_edge_in_r2scan_ev": 3.89}], "vertical_levels": [{"from_charge": "0", "to_charge": "−1", "above_valence_edge_in_hse06_ev": 3.07, "below_conduction_edge_in_hse06_ev": 2.81}, {"from_charge": "−2", "to_charge": "−1", "above_valence_edge_in_hse06_ev": 3.52, "below_conduction_edge_in_hse06_ev": 2.36}, {"from_charge": "−2", "to_charge": "−3", "above_valence_edge_in_hse06_ev": 6.16, "below_conduction_edge_in_hse06_ev": -0.28, "notes_on_hse06": ["Here it lies within the conduction band."]}, {"from_charge": "−3", "to_charge": "−2", "above_valence_edge_in_hse06_ev": 3.1, "below_conduction_edge_in_hse06_ev": 2.78}], "u_by_charge_in_hse06_ev": {"−2": -0.91}, "states_in_hse06": [{"charge": "0", "unpaired_electrons": 1, "carriers": "on or beside the defect", "lowest_of_the_charges_tried_at_fermi_levels": "below 0.59 eV", "formation_energy_in_r2scan_ev": 6.04, "bonds_of_the_added_In": "O at 1.99, O at 2.03, O at 2.04, O at 2.16, O at 2.33 Å", "atoms_with_most_spin": [{"atom": "O61", "spin": 0.9, "from_the_added_atom_angstrom": 2.2, "bonds": "Hf at 2.01, In at 2.16 Å"}], "other_minima": [{"uncorrected_energy_over_this_in_hse06_ev": -0.43, "unpaired_electrons": 1, "carriers": "some trapped elsewhere in the film"}, {"uncorrected_energy_over_this_in_hse06_ev": -0.22, "unpaired_electrons": 1, "carriers": "some trapped elsewhere in the film"}], "unpaired_electrons_tried_in_either_method": [1], "starts": {"HSE06": 4, "r²SCAN": 9}, "largest_force_ev_per_angstrom": 0.05, "relaxed_positions_of_atoms_that_moved_over_0.15_angstrom": {"Hf7": [3.52, 2.89, 3.08], "Hf14": [1.78, 0.68, 8.99], "Hf16": [1.52, 0.56, 5.68], "O20": [2.37, 2.46, 4.82], "O24": [3.03, 4.4, 1.46], "O26": [12.23, 2.66, 9.64], "O27": [6.78, 7.75, 6.09], "O33": [0.94, 6.01, 1.72], "O34": [4.03, 7.56, 5.16], "O35": [7.94, 6.75, 1.72], "O36": [8.63, 7.39, 10.55], "O37": [0.16, 3.04, 2.96], "O42": [5.84, 10.76, 7.79], "O43": [2.29, 1.75, 7.29], "O45": [1.83, -0.65, 7.33], "O46": [10.26, 9.11, 8.85], "O48": [0.52, 8.34, 6.86], "O49": [7.8, 4.24, 2.35], "O51": [10.1, 5.48, 2.56], "O56": [3.73, 10.35, 9.33], "O57": [8.11, 9.79, 6.98], "O59": [2.02, 4.85, 9.68], "O61": [4.82, 3.8, 10.5], "O62": [3.34, 6.64, 2.95], "O63": [3.29, 1.72, 10.0], "O65": [11.2, 6.16, 8.79], "O70": [12.24, 10.57, 9.42], "O71": [4.85, 2.13, 5.83], "O74": [6.88, 5.54, 10.77], "O75": [2.21, 4.72, 3.78], "O78": [3.39, -0.06, 5.36], "O79": [6.34, 10.83, 5.15], "O81": [7.0, 3.19, 4.65], "O83": [5.22, 3.79, 2.85], "O85": [4.54, 1.21, 3.43], "O86": [2.53, 1.88, 1.63], "O88": [1.7, 6.83, 5.07], "O89": [11.76, 4.1, 0.79], "Si91": [6.74, 3.25, 3.06], "Si93": [2.35, 5.55, 2.33], "Si96": [11.25, 5.54, 1.48], "Si101": [7.19, 7.06, 0.32], "Si102": [11.43, 9.92, 8.11], "Si105": [3.16, 6.25, 4.57], "Si106": [4.72, 0.71, 4.95], "Si107": [8.49, 5.63, 2.72], "In108": [2.74, 3.4, 10.92]}}, {"charge": "−1", "unpaired_electrons": 0, "lowest_of_the_charges_tried_at_fermi_levels": "above 0.59 eV and below 4.75 eV", "formation_energy_in_r2scan_ev": 6.41, "correction_included_in_hse06_ev": -0.05, "bonds_of_the_added_In": "O at 1.98, O at 2.04, O at 2.06, O at 2.09, O at 2.37 Å", "unpaired_electrons_tried_in_either_method": [0], "starts": {"HSE06": 2, "r²SCAN": 9}, "largest_force_ev_per_angstrom": 0.029, "relaxed_positions_of_atoms_that_moved_over_0.15_angstrom": {"Hf3": [0.49, 6.19, 6.74], "Hf4": [2.54, 8.56, 6.27], "Hf5": [2.93, 6.41, 9.42], "Hf6": [1.18, 9.38, -0.21], "Hf7": [3.48, 2.89, 3.11], "Hf8": [0.44, 1.51, 1.75], "Hf13": [10.53, 7.67, 10.24], "Hf14": [1.74, 0.68, 9.05], "Hf15": [11.37, 4.36, 9.96], "Hf16": [1.54, 0.55, 5.72], "Hf17": [5.84, 4.85, 9.32], "O19": [1.14, 11.39, 3.13], "O20": [2.36, 2.45, 4.86], "O21": [1.48, 9.18, 1.74], "O23": [10.33, 0.95, 1.67], "O24": [2.93, 4.34, 1.52], "O25": [3.18, 8.18, -0.52], "O27": [6.75, 7.81, 6.01], "O29": [1.15, 7.41, 10.02], "O32": [4.95, 6.47, 8.54], "O33": [0.87, 5.96, 1.71], "O34": [4.01, 7.57, 5.16], "O35": [7.75, 6.71, 1.81], "O36": [8.66, 7.56, 10.81], "O37": [0.21, 3.03, 2.98], "O42": [5.87, 10.8, 7.76], "O43": [2.27, 1.75, 7.35], "O44": [4.79, 3.77, 7.79], "O45": [1.84, -0.65, 7.35], "O46": [10.26, 9.1, 8.92], "O48": [0.55, 8.29, 6.95], "O49": [7.77, 4.19, 2.4], "O51": [10.02, 5.46, 2.59], "O56": [3.8, 10.46, 9.33], "O57": [8.12, 9.79, 6.93], "O58": [7.09, 3.27, 8.81], "O59": [1.77, 4.75, 9.49], "O61": [4.18, 4.94, 10.36], "O62": [3.24, 6.62, 2.95], "O63": [3.23, 1.83, 10.05], "O65": [11.05, 6.16, 8.8], "O66": [4.29, 10.05, 0.74], "O68": [10.95, 5.88, 11.41], "O70": [12.42, 10.38, 9.48], "O71": [4.83, 2.1, 5.93], "O72": [7.01, 1.82, 2.27], "O73": [11.21, 11.07, 7.16], "O75": [2.15, 4.72, 3.84], "O76": [9.47, 4.03, 9.7], "O77": [5.49, 1.24, 0.21], "O78": [3.4, -0.05, 5.38], "O79": [6.34, 10.82, 5.12], "O80": [10.62, 9.57, 0.42], "O81": [6.93, 3.15, 4.68], "O82": [5.75, 7.85, 0.59], "O83": [5.2, 3.75, 2.81], "O85": [4.56, 1.26, 3.48], "O86": [2.6, 1.85, 1.65], "O88": [1.68, 6.83, 5.13], "O89": [11.71, 4.05, 0.8], "Si91": [6.7, 3.2, 3.09], "Si93": [2.25, 5.51, 2.38], "Si94": [9.3, -0.28, 1.39], "Si98": [8.25, 8.4, 6.1], "Si101": [7.15, 7.04, 0.33], "Si102": [11.47, 9.87, 8.21], "Si105": [3.12, 6.25, 4.58], "Si106": [4.72, 0.72, 4.98], "Si107": [8.41, 5.61, 2.76], "In108": [2.71, 3.55, 10.88]}}, {"charge": "−2", "unpaired_electrons": 1, "carriers": "on or beside the defect", "formation_energy_in_r2scan_ev": 10.72, "correction_included_in_hse06_ev": 0.24, "bonds_of_the_added_In": "O at 2.06, O at 2.12, O at 2.15, O at 2.17 Å", "atoms_with_most_spin": [{"atom": "In108", "spin": 0.39}, {"atom": "O89", "spin": 0.1, "from_the_added_atom_angstrom": 2.9, "bonds": "Si at 1.64, Hf at 2.18, Hf at 2.39 Å"}], "other_minima": [{"uncorrected_energy_over_this_in_hse06_ev": 0.09, "unpaired_electrons": 1}], "unpaired_electrons_tried_in_either_method": [1], "starts": {"HSE06": 3, "r²SCAN": 14}, "largest_force_ev_per_angstrom": 0.029, "relaxed_positions_of_atoms_that_moved_over_0.15_angstrom": {"Hf3": [0.48, 6.17, 6.79], "Hf4": [2.5, 8.56, 6.24], "Hf5": [2.88, 6.37, 9.44], "Hf6": [1.2, 9.4, -0.24], "Hf7": [3.57, 2.89, 3.11], "Hf8": [0.46, 1.66, 1.61], "Hf10": [3.6, 0.76, 0.19], "Hf13": [10.52, 7.66, 10.28], "Hf14": [1.78, 0.68, 9.02], "Hf15": [11.33, 4.31, 10.05], "Hf16": [1.57, 0.56, 5.64], "Hf17": [5.79, 4.84, 9.32], "O19": [1.16, 11.46, 3.09], "O20": [2.4, 2.46, 4.84], "O23": [10.39, 0.97, 1.65], "O24": [3.09, 4.32, 1.58], "O25": [3.16, 8.14, -0.5], "O26": [12.06, 2.51, 9.71], "O27": [6.73, 7.82, 6.01], "O29": [1.14, 7.42, 10.03], "O32": [4.9, 6.44, 8.53], "O33": [0.89, 5.78, 1.64], "O34": [3.97, 7.55, 5.14], "O35": [7.64, 6.67, 1.85], "O36": [8.64, 7.55, 10.87], "O37": [0.28, 3.1, 2.96], "O38": [8.11, 5.91, 4.4], "O42": [5.85, 10.77, 7.78], "O43": [2.26, 1.76, 7.31], "O44": [4.79, 3.77, 7.77], "O45": [1.82, -0.63, 7.3], "O46": [10.24, 9.09, 8.96], "O48": [0.53, 8.28, 6.95], "O49": [7.91, 4.17, 2.49], "O51": [9.99, 5.7, 2.71], "O54": [8.67, -0.76, 2.76], "O56": [3.74, 10.34, 9.33], "O57": [8.12, 9.77, 6.95], "O58": [7.06, 3.26, 8.82], "O59": [1.7, 4.73, 9.49], "O60": [8.79, 3.45, 6.6], "O61": [4.13, 4.89, 10.35], "O62": [3.18, 6.64, 2.94], "O63": [3.38, 1.74, 9.91], "O65": [11.02, 6.17, 8.83], "O66": [4.28, 10.03, 0.7], "O68": [10.93, 5.93, 11.46], "O70": [12.42, 10.38, 9.46], "O71": [4.85, 2.09, 5.95], "O73": [11.15, 11.04, 7.18], "O74": [7.05, 5.49, 10.68], "O75": [2.16, 4.74, 3.86], "O76": [9.44, 4.06, 9.64], "O77": [5.52, 1.22, 0.23], "O78": [3.43, -0.05, 5.34], "O79": [6.37, 10.8, 5.15], "O80": [10.64, 9.59, 0.42], "O81": [6.99, 3.09, 4.71], "O82": [5.72, 7.84, 0.6], "O83": [5.31, 3.76, 2.85], "O85": [4.68, 1.26, 3.49], "O86": [2.7, 1.76, 1.71], "O87": [8.07, 0.19, 0.47], "O88": [1.64, 6.83, 5.15], "O89": [11.16, 3.95, 0.88], "Si91": [6.79, 3.17, 3.12], "Si93": [2.28, 5.44, 2.35], "Si94": [9.34, -0.25, 1.39], "Si98": [8.23, 8.4, 6.09], "Si101": [7.11, 7.02, 0.36], "Si102": [11.45, 9.86, 8.22], "Si105": [3.07, 6.24, 4.57], "Si106": [4.77, 0.72, 4.99], "Si107": [8.37, 5.65, 2.84], "In108": [2.69, 3.42, 10.89]}}, {"charge": "−3", "unpaired_electrons": 0, "carriers": "on or beside the defect", "lowest_of_the_charges_tried_at_fermi_levels": "above 4.75 eV", "formation_energy_in_r2scan_ev": 14.18, "correction_included_in_hse06_ev": 0.7, "bonds_of_the_added_In": "O at 2.12, O at 2.14, O at 2.22, Hf at 2.94 Å", "unpaired_electrons_tried_in_either_method": [0, 2], "starts": {"HSE06": 2, "r²SCAN": 21}, "largest_force_ev_per_angstrom": 0.032, "relaxed_positions_of_atoms_that_moved_over_0.15_angstrom": {"Hf2": [8.81, 5.44, 6.24], "Hf3": [0.7, 6.01, 7.06], "Hf4": [2.47, 8.57, 6.22], "Hf5": [2.91, 6.38, 9.4], "Hf6": [1.11, 9.4, -0.27], "Hf7": [3.51, 2.89, 3.07], "Hf8": [0.31, 1.66, 1.62], "Hf13": [10.45, 7.58, 10.27], "Hf14": [1.73, 0.69, 8.99], "Hf16": [1.57, 0.54, 5.58], "Hf17": [5.82, 4.85, 9.28], "O19": [1.09, 11.43, 3.07], "O20": [2.39, 2.38, 4.79], "O22": [9.01, 7.31, 6.85], "O23": [10.27, 0.93, 1.69], "O24": [3.13, 4.37, 1.55], "O25": [3.14, 8.17, -0.54], "O27": [6.63, 7.82, 5.91], "O28": [2.68, 6.86, 7.49], "O29": [1.11, 7.41, 9.97], "O32": [4.99, 6.52, 8.57], "O33": [0.81, 5.69, 1.77], "O34": [3.94, 7.58, 5.11], "O35": [7.49, 6.67, 1.96], "O36": [8.61, 7.46, 10.96], "O37": [0.19, 3.06, 3.01], "O38": [8.16, 5.85, 4.47], "O39": [10.86, 5.35, 6.02], "O40": [4.36, 8.73, 7.3], "O42": [5.78, 10.87, 7.77], "O43": [2.33, 1.72, 7.29], "O45": [1.72, -0.62, 7.26], "O46": [10.2, 9.05, 9.0], "O48": [0.58, 8.18, 7.07], "O49": [7.85, 4.17, 2.49], "O51": [9.91, 5.75, 2.67], "O56": [3.69, 10.38, 9.31], "O57": [8.0, 9.76, 6.96], "O58": [7.13, 3.3, 8.83], "O59": [1.52, 5.0, 8.77], "O60": [8.79, 3.43, 6.61], "O61": [4.06, 4.87, 10.19], "O62": [3.09, 6.65, 2.96], "O63": [3.27, 1.79, 9.96], "O65": [10.78, 6.17, 8.82], "O66": [4.21, 10.07, 0.69], "O68": [11.03, 5.88, 11.46], "O70": [12.37, 10.39, 9.45], "O71": [4.88, 2.08, 5.86], "O72": [7.05, 1.8, 2.27], "O73": [11.02, 10.9, 7.15], "O74": [6.94, 5.44, 10.79], "O75": [2.19, 4.66, 3.84], "O78": [3.43, -0.1, 5.34], "O79": [6.36, 10.82, 5.11], "O80": [10.58, 9.56, 0.43], "O81": [7.02, 3.05, 4.7], "O82": [5.67, 7.88, 0.59], "O83": [5.28, 3.73, 2.9], "O85": [4.58, 1.21, 3.42], "O86": [2.54, 1.87, 1.65], "O88": [1.63, 6.76, 5.23], "O89": [10.96, 3.82, 0.99], "Si91": [6.77, 3.15, 3.13], "Si92": [6.94, 10.91, 6.63], "Si93": [2.26, 5.42, 2.36], "Si98": [8.12, 8.4, 6.08], "Si100": [4.62, 8.81, -0.19], "Si101": [7.03, 6.99, 0.43], "Si102": [11.4, 9.78, 8.24], "Si105": [3.05, 6.24, 4.59], "Si106": [4.74, 0.7, 4.93], "Si107": [8.32, 5.65, 2.88], "In108": [2.53, 3.55, 10.87]}}]}